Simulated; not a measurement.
{"formula": "RbTaWO6", "space_group": "Ima2", "property": "refractive index and optical absorption", "method": {"name": "r²SCAN by independent particles, moved to HSE06's gap, without excitons, local fields, phonons or spin–orbit coupling", "program": "dft", "known_error": "In our tests on 54 crystals with direct gaps over 1.2 eV, it missed the refractive index measured below the gap by 3% on average, while Abbe numbers were about a quarter too high, and absorption near the edge was often only half the measured."}, "notes": ["If p, d or f levels of W form a band edge, spin–orbit coupling mixes them, which can brighten a weak or forbidden transition, though not one that parity forbids.", "The onsets share the error of HSE06's gap. In our tests on 35 oxides of early transition metals to which it gave over 4 eV, HSE06's gap was always wider than the measured one, mostly an edge of absorption, by 1.0 eV on average.", "Coordinates of k are in the reciprocal axes of the conventional cell.", "The remaining notes are on the crystal's structure and ground state.", "In a wide-gap oxide of Ti, V, Nb, Ta, Mo or W, the gap in r²SCAN is typically 0 to 15% below the measured edge of absorption, by our tests."], "caution": "Some of these results are doubtful; see the notes after them.", "values": {"refractive_index_at_long_wavelengths": 2.03, "electronic_permittivity": 4.11, "refractive_index_at_589_nm": 2.09, "refractive_index_at_589_nm_by_polarisation": {"along a": 2.12, "along b": 2.1, "along c": 2.05}, "birefringence_at_long_wavelengths": 0.063, "birefringence_at_589_nm": 0.074, "abbe_number": 23, "onset_of_direct_absorption_at_1_per_μm_eV": 4.98, "onset_above_band_gap_eV": 0.28, "onset_of_direct_absorption_at_10_per_μm_eV": 5.09, "direct_absorption_at_589_nm_per_μm": 0, "efficiency_of_an_ideal_solar_cell_0.5_μm_thick_by_direct_absorption_percent": 0.0}, "structure": {"cell": {"a": 7.336, "b": 10.176, "c": 7.536}, "sites": [["Rb", "4b", 0.25, 0.1384, 0], ["Ta", "4a", 0, 0, 0.4301], ["W", "4b", 0.25, 0.7414, 0.21], ["O", "4b", 0.25, 0.0674, 0.4184], ["O", "4b", 0.25, 0.6793, 0.4293], ["O", "8c", 0.0691, 0.6285, 0.1109], ["O", "8c", 0.0692, 0.6294, 0.7408]], "relaxed_in": "r²SCAN", "starting_structure": "a guess, made by putting other elements into another crystal's structure, and relaxing or resizing it with learned potentials"}, "ground_state": {"method": "r²SCAN", "program": "dft", "energy_above_hull_meV_per_atom": 0, "magnetic_order": "none"}, "notes_on_the_results": {"notes": ["Every transition is moved up by 1.02 eV, which makes the least direct gap 4.95 eV, as in HSE06. The band gap in HSE06 is 4.71 eV, and without phonons nothing is absorbed between the two.", "The transition across r²SCAN's least direct gap, at a point near k = (0.57, 0.11, 0), is forbidden or nearly so: its Kane energy 2|p|²/m is under 0.01 eV. The first transition at that point whose mean Kane energy is 1 eV or more lies 0.32 eV higher.", "The polarisations' onsets lie close together: their spread, from where one reaches 1 per μm to where all do, is 0.05 eV.", "Up to 12 eV, the mean ε₂, smoothed by 0.1 eV, has a peak of 8.6 at 5.9 eV.", "Spin–orbit coupling, which is left out, narrows the least direct gap by 0.18 eV, and may move the onsets by as much."]}, "run_times": {"this_property": ["HSE06 single point with band energies (18 atoms, 3×3×3 k-mesh, bands at 8 k-points): 38 s on 16 vCPUs (Intel Xeon).", "r²SCAN single point with independent-particle optics (18 atoms, 4×4×4 k-mesh, 151 bands, k·p interpolation between the k-points): 2.6 min on 4 vCPUs (Intel Xeon).", "r²SCAN single point with independent-particle optics (18 atoms, 4×4×4 k-mesh, 1 k-point for the optics, 53 empty bands): 55 s on 4 vCPUs (Intel Xeon).", "Together these used 24 vCPU-minutes."]}}